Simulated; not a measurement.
{"formula": "YSi2", "space_group": "P6/mmm", "property": "cell", "units": {"volume": "Å³ per atom", "a": "Å", "c": "Å"}, "notes": ["A calculated cell leaves out zero-point and thermal expansion, unless its method names them.", "The starting structure is a calculated one from the Materials Project, with 3 atoms in the primitive cell.", "The real crystal lacks some of its Si. This is the ideal structure, with none missing.", "A method without structure_from relaxed the crystal itself. Its time sums all of its runs on this crystal, with any search of magnetic orders. A method with structure_from starts from that ground state, whose runs its time leaves out, and so does one with relaxed_again_from, which then relaxes the crystal by its own method. Runs on elements and free atoms, which many crystals share, are mostly left out too. Machines differ, so like runs' times can differ severalfold. K-points are counted before symmetry."], "calculated": {"learned potentials": [{"method": "MACE-MPA-0 (a learned potential that was trained on PBE), at its own relaxed structure and not DFT's", "program": "UPET 0.3.1; MACE 0.3.16; ASE 3.30", "calculation": "a look by learned potentials", "values": {"volume": 19.32}, "vCPU_hours": 0.27, "longest_run": "The learned potentials MACE-MPA-0, PET-MAD, PET-OMat and PET-OMATPES, relaxation in each (19 atoms): 28 s on 4 vCPUs (Intel Xeon)", "time_is_shared_with": ["PET-MAD", "PET-OMATPES", "PET-OMat"]}, {"method": "PET-MAD (a learned potential that was trained on r²SCAN), at its own relaxed structure and not DFT's", "program": "UPET 0.3.1; MACE 0.3.16; ASE 3.30", "calculation": "a look by learned potentials", "values": {"volume": 19.19}, "vCPU_hours": 0.27, "longest_run": "The learned potentials MACE-MPA-0, PET-MAD, PET-OMat and PET-OMATPES, relaxation in each (19 atoms): 28 s on 4 vCPUs (Intel Xeon)", "time_is_shared_with": ["PET-OMATPES", "PET-OMat", "MACE-MPA-0"]}, {"method": "PET-OMat (a learned potential that was trained on PBE), at its own relaxed structure and not DFT's", "program": "UPET 0.3.1; MACE 0.3.16; ASE 3.30", "calculation": "a look by learned potentials", "values": {"volume": 19.14}, "vCPU_hours": 0.27, "longest_run": "The learned potentials MACE-MPA-0, PET-MAD, PET-OMat and PET-OMATPES, relaxation in each (19 atoms): 28 s on 4 vCPUs (Intel Xeon)", "time_is_shared_with": ["PET-MAD", "PET-OMATPES", "MACE-MPA-0"]}, {"method": "PET-OMATPES (a learned potential that was trained on r²SCAN), at its own relaxed structure and not DFT's", "program": "UPET 0.3.1; MACE 0.3.16; ASE 3.30", "calculation": "a look by learned potentials", "values": {"volume": 19.12}, "vCPU_hours": 0.27, "longest_run": "The learned potentials MACE-MPA-0, PET-MAD, PET-OMat and PET-OMATPES, relaxation in each (19 atoms): 28 s on 4 vCPUs (Intel Xeon)", "time_is_shared_with": ["PET-MAD", "PET-OMat", "MACE-MPA-0"]}], "the local density approximation": [{"method": "LDA", "program": "our DFT code", "values": {"volume": 18.14, "a": 4.034, "c": 3.861}, "vCPU_hours": 0.056, "longest_run": "Our DFT code, LDA relaxation (3 atoms, 17×17×17 k-mesh, 5 steps): 9 s on 4 vCPUs (AMD EPYC)"}], "GGAs": [{"method": "BLYP", "program": "our DFT code", "values": {"volume": 20.35, "a": 4.169, "c": 4.055}, "vCPU_hours": 0.059, "longest_run": "Our DFT code, BLYP relaxation (3 atoms, 4,352 k-points, 6 steps): 7 s on 4 vCPUs (AMD EPYC)"}, {"method": "PBE", "program": "VASP 6.6.1", "values": {"volume": 19.2, "a": 4.096, "c": 3.963}}, {"method": "PBE", "program": "our DFT code", "values": {"volume": 19.22, "a": 4.103, "c": 3.955}, "vCPU_hours": 0.057, "longest_run": "Our DFT code, PBE relaxation (3 atoms, 4,352 k-points, 6 steps): 7 s on 4 vCPUs (AMD EPYC)"}, {"method": "PBEsol", "program": "our DFT code", "values": {"volume": 18.58, "a": 4.067, "c": 3.892}, "vCPU_hours": 0.057, "longest_run": "Our DFT code, PBEsol relaxation (3 atoms, 4,352 k-points, 6 steps): 9 s on 4 vCPUs (AMD EPYC)"}, {"method": "PBEsol", "program": "VASP 6.6.1", "values": {"volume": 18.58, "a": 4.066, "c": 3.894}}, {"method": "revPBE", "program": "our DFT code", "values": {"volume": 19.54, "a": 4.123, "c": 3.983}, "vCPU_hours": 0.057, "longest_run": "Our DFT code, revPBE relaxation (3 atoms, 4,352 k-points, 6 steps): 7 s on 4 vCPUs (AMD EPYC)"}, {"method": "RPBE", "program": "our DFT code", "values": {"volume": 19.67, "a": 4.13, "c": 3.994}, "vCPU_hours": 0.06, "longest_run": "Our DFT code, RPBE relaxation (3 atoms, 4,352 k-points, 6 steps): 9 s on 4 vCPUs (AMD EPYC)"}], "GGAs with dispersion forces": [{"method": "BEEF-vdW", "program": "VASP 6.6.1", "values": {"volume": 19.02, "a": 4.083, "c": 3.951}}, {"method": "optB86b-vdW", "program": "VASP 6.6.1", "values": {"volume": 18.99, "a": 4.091, "c": 3.929}}, {"method": "PBE+D3", "program": "our DFT code", "values": {"volume": 18.44, "a": 4.054, "c": 3.886}, "vCPU_hours": 0.054, "longest_run": "Our DFT code, PBE+D3 relaxation (3 atoms, 4,352 k-points, 5 steps): 6 s on 4 vCPUs (AMD EPYC)"}, {"method": "rev-vdW-DF2", "program": "VASP 6.6.1", "values": {"volume": 19.01, "a": 4.093, "c": 3.931}}, {"method": "revPBE+D3", "program": "our DFT code", "values": {"volume": 18.05, "a": 4.031, "c": 3.849}, "vCPU_hours": 0.058, "longest_run": "Our DFT code, revPBE+D3 relaxation (3 atoms, 17×17×17 k-mesh, 5 steps): 8 s on 4 vCPUs (AMD EPYC)"}, {"method": "rVV10", "program": "VASP 6.6.1", "values": {"volume": 19.48, "a": 4.121, "c": 3.975}}, {"method": "vdW-DF-cx", "program": "VASP 6.6.1", "values": {"volume": 18.77, "a": 4.08, "c": 3.906}}, {"method": "vdW-DF2", "program": "VASP 6.6.1", "values": {"volume": 20.6, "a": 4.191, "c": 4.061}}, {"method": "vdW-DF3-opt2", "program": "VASP 6.6.1", "values": {"volume": 18.93, "a": 4.088, "c": 3.922}}], "meta-GGAs": [{"method": "LAK", "program": "VASP 6.6.1", "values": {"volume": 19.19, "a": 4.046, "c": 4.061}}, {"method": "MS2", "program": "VASP 6.6.1", "values": {"volume": 18.76, "a": 4.023, "c": 4.016}}, {"method": "revTPSS", "program": "VASP 6.6.1", "values": {"volume": 18.7, "a": 4.064, "c": 3.92}}, {"method": "r²SCAN", "program": "our DFT code", "values": {"volume": 19.1, "a": 4.066, "c": 4.002}, "vCPU_hours": 0.086, "longest_run": "Our DFT code, r²SCAN relaxation (3 atoms, 4,352 k-points, 5 steps): 15 s on 4 vCPUs (Intel Xeon 6975P-C)"}, {"method": "r²SCAN", "program": "VASP 6.6.1", "values": {"volume": 19.09, "a": 4.066, "c": 4}}, {"method": "r²SCAN", "program": "ABINIT 10.8.3", "values": {"volume": 19.11, "a": 4.068, "c": 4}}, {"method": "r²SCAN+D3", "program": "our DFT code", "values": {"volume": 18.75, "a": 4.045, "c": 3.97}, "vCPU_hours": 0.082, "longest_run": "Our DFT code, r²SCAN+D3 single point (6 atoms, 500 k-points, spin-polarised, light settings): 6 s on 4 vCPUs (AMD EPYC)"}, {"method": "r²SCAN+D4", "program": "our DFT code", "values": {"volume": 18.89, "a": 4.053, "c": 3.982}, "vCPU_hours": 0.08, "longest_run": "Our DFT code, r²SCAN+D4 single point (6 atoms, 500 k-points, spin-polarised, light settings): 7 s on 4 vCPUs (AMD EPYC)"}, {"method": "r²SCAN+rVV10", "program": "our DFT code", "values": {"volume": 18.95, "a": 4.059, "c": 3.984}, "vCPU_hours": 0.079, "longest_run": "Our DFT code, r²SCAN+rVV10 single point (6 atoms, 500 k-points, spin-polarised, light settings): 6 s on 4 vCPUs (AMD EPYC)"}, {"method": "SCAN", "program": "VASP 6.6.1", "values": {"volume": 18.96, "a": 4.044, "c": 4.017}}], "hybrid functionals": [{"method": "B3LYP", "program": "our DFT code", "values": {"volume": 19.83, "a": 4.115, "c": 4.055}, "vCPU_hours": 0.29, "longest_run": "Our DFT code, B3LYP relaxation (3 atoms, 8×8×8 k-mesh, 6 steps): 47 s on 16 vCPUs (AMD EPYC)"}, {"method": "HSE06", "program": "our DFT code", "values": {"volume": 18.92, "a": 4.047, "c": 4.002}, "vCPU_hours": 0.22, "longest_run": "Our DFT code, HSE06 relaxation (3 atoms, 8×8×8 k-mesh, 4 steps): 30 s on 16 vCPUs (AMD EPYC)"}, {"method": "HSE06", "program": "VASP 6.6.1", "values": {"volume": 18.98, "a": 4.027, "c": 4.054}}, {"method": "HSE06+D3", "program": "our DFT code", "values": {"volume": 17.93, "a": 3.984, "c": 3.913}, "vCPU_hours": 0.33, "longest_run": "Our DFT code, HSE06+D3 relaxation (3 atoms, 8×8×8 k-mesh, 6 steps): 53 s on 16 vCPUs (AMD EPYC)"}, {"method": "HSEsol", "program": "our DFT code", "values": {"volume": 18.49, "a": 4.021, "c": 3.962}, "vCPU_hours": 0.29, "longest_run": "Our DFT code, HSEsol relaxation (3 atoms, 8×8×8 k-mesh, 5 steps): 46 s on 16 vCPUs (AMD EPYC)"}, {"method": "PBE0", "program": "our DFT code", "values": {"volume": 18.8, "a": 4.037, "c": 3.994}, "vCPU_hours": 0.31, "longest_run": "Our DFT code, PBE0 relaxation (3 atoms, 8×8×8 k-mesh, 5 steps): 50 s on 16 vCPUs (AMD EPYC)"}, {"method": "r²SCAN0", "program": "our DFT code", "values": {"volume": 18.75, "a": 4.022, "c": 4.016}, "vCPU_hours": 0.83, "longest_run": "Our DFT code, r²SCAN0 relaxation (3 atoms, 8×8×8 k-mesh, 8 steps): 2.8 min on 16 vCPUs (Intel Xeon)"}, {"method": "r²SCANh", "program": "our DFT code", "values": {"volume": 18.95, "a": 4.044, "c": 4.014}, "vCPU_hours": 0.22, "longest_run": "Our DFT code, r²SCANh relaxation (3 atoms, 8×8×8 k-mesh, 4 steps): 30 s on 16 vCPUs (AMD EPYC)"}]}, "without_a_value": [{"methods": ["AM05 in VASP"], "why": "Our set-up doesn't run it."}, {"methods": ["optB88-vdW in VASP"], "why": "Our set-up doesn't run it."}, {"methods": ["r²SCAN-L in VASP"], "why": "Our set-up doesn't run it."}, {"methods": ["OFR2 in VASP"], "why": "Our set-up doesn't run it."}]}